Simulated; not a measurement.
{"formula": "MnPt5Sn", "space_group": "P4/mmm", "property": "relaxed structure and formation energy", "method": {"name": "r²SCAN", "program": "our DFT code", "known_error": "On magnetic metals in our tests, it missed measured formation enthalpies by 0.08 eV per atom and volumes by 2% on average. Its competing phases and elements may have used any of our builds. Put on one zero, their energies agreed within 0.13 meV per atom in nine of ten, but about one magnetic run in fifty ended in another state."}, "notes": ["The values with spin–orbit coupling rest on a further run, with no atom moved and the spins started along c. All the others leave it out. In our tests on six compounds, our DFT code and VASP differed by 0.01 eV per atom on average in the coupling's effect on the formation energy.", "The hull is built from a list of measured and predicted phases of these elements, in the same method. Most of those were relaxed by a learned potential and then loosely by DFT, which in a few left the potential's cell as it was.", "In our tests the cohesive energies of 22 transition metals missed by 0.4 eV per atom on average, and a compound carries its elements' errors in proportion.", "The states at the Fermi level are averaged over about 0.1 eV.", "A label such as Pt1 counts that element's sites, in the structure's order.", "The formation energy is relative to antiferromagnetic δ-Mn (lower in r²SCAN than its usual form), fcc Pt and grey Sn.", "Our list of phases has no other structure of this formula, so none was compared.", "r²SCAN puts grey tin, the reference for Sn, about 0.1 eV per atom too far below white tin, the metal (against the real difference in Mehl et al., arXiv:2010.07168). So a metal's formation energy can be about 0.1 eV too high for each Sn atom, as our fit to measured intermetallics also finds, with a wide scatter. That changes its energy above the hull only where elemental Sn is a competing phase.", "r²SCAN can give a metal moments that are too large, or that the real one lacks, and can choose the wrong order."], "structure": {"cell": {"a": 3.911, "c": 7.707}, "sites": [["Mn", "1a", 0, 0, 0], ["Pt", "1c", 0.5, 0.5, 0], ["Pt", "4i", 0, 0.5, 0.2544], ["Sn", "1d", 0.5, 0.5, 0.5]], "relaxed_in": "r²SCAN", "before_relaxation": {"source": "a guess, made by putting other elements into a structure that a learned potential had relaxed, and scaling its cell", "space_group": "P4/mmm", "cell": {"a": 4.044, "c": 7.367}, "sites": [["Mn", "1a", 0, 0, 0], ["Pt", "1c", 0.5, 0.5, 0], ["Pt", "4i", 0, 0.5, 0.2734], ["Sn", "1d", 0.5, 0.5, 0.5]]}}, "values": {"formation_energy_eV_per_atom": -0.459, "energy_above_hull_meV_per_atom": 34, "cohesive_energy_eV_per_atom": 5.44, "band_gap_eV": 0.0, "states_at_fermi_level_per_eV_per_atom": 0.51, "unenhanced_sommerfeld_coefficient_mJ_per_K2_per_mol_of_atoms": 1.21, "density_g_per_cm3": 16.19, "volume_Å3_per_atom": 16.84, "magnetic_order": "ferromagnetic", "kind_of_order_is_decided_in_this_method": true, "net_moment_μB_per_formula_unit": 4.34, "formation_energy_with_spin_orbit_eV_per_atom": -0.426, "band_gap_with_spin_orbit_eV": 0.0, "states_at_fermi_level_with_spin_orbit_per_eV_per_atom": 0.5, "dimensions_of_bonding": 3, "is_polar": false, "nearest_neighbours_Å": {"Pt–Sn": 2.72, "Mn–Pt": 2.77}, "neighbours": {"Mn": "12 Pt at 2.77 Å [cuboctahedron]", "Pt1": "4 Mn at 2.77 Å and 8 Pt at 2.77 Å [cuboctahedron]", "Pt2": "2 Sn at 2.72 Å, 6 Pt at 2.77 Å and 2 Mn at 2.77 Å", "Sn": "8 Pt at 2.72 Å [distorted cube]"}, "shortest_distances_of_other_pairs_Å": {"Mn–Mn": 3.91, "Sn–Sn": 3.91}, "lowest_mixture_of_other_formulas": [{"formula": "MnPt3", "space_group": "Pm-3m", "share_of_atoms": 0.571, "formation_energy_eV_per_atom": -0.515, "structure_is_from": "the Materials Project"}, {"formula": "Pt3Sn", "space_group": "Pm-3m", "share_of_atoms": 0.286, "formation_energy_eV_per_atom": -0.393, "structure_is_from": "the Materials Project"}, {"formula": "PtSn", "space_group": "P6_3/mmc", "share_of_atoms": 0.143, "formation_energy_eV_per_atom": -0.607, "structure_is_from": "the Materials Project"}], "energy_above_that_mixture_meV_per_atom": 34}, "notes_on_the_results": {"notes": ["DFT reaches this structure both by itself and after a learned potential has taken the relaxation's first steps. No distortion of lower symmetry was looked for, except any that an order of spins or orbitals brings, so the crystal may be unstable against one."]}, "run_times": {"relaxation_and_ground_state": ["The learned potential PET-OMat, first guess at the structure, which DFT may not use (7 atoms): 11 s on 4 vCPUs (AMD EPYC).", "Our DFT code, r²SCAN single point, 10 runs (spin-polarised): from 8 s (7 atoms, 64 k-points) to 27 s (7 atoms, 810 k-points) on 4 vCPUs (AMD EPYC), summing to 2.8 min.", "Our DFT code, r²SCAN single point, 4 runs (spin-polarised): from 13 s (14 atoms, 192 k-points, light settings) to 24 s (28 atoms, 98 k-points, light settings) on 16 vCPUs (AMD EPYC), summing to 76 s.", "Our DFT code, r²SCAN relaxation, 4 runs (spin-polarised): from 10 s (7 atoms, 300 k-points, 5 steps) to 32 s (14 atoms, 400 k-points, 4 steps) on 16 vCPUs (AMD EPYC), summing to 75 s.", "Our DFT code, r²SCAN relaxation (7 atoms, 128 k-points, spin-polarised, 5 steps): 20 s on 4 vCPUs (AMD EPYC).", "Our DFT code, r²SCAN relaxation, 2 runs (14 atoms, spin-polarised, 4 steps): 3.2 min (168 k-points) and 6.3 min (400 k-points) on 16 vCPUs (AMD EPYC).", "Our DFT code, r²SCAN single point, 2 runs (14 atoms, 400 k-points, spin-polarised): 1.9 to 2.2 min each on 16 vCPUs (AMD EPYC).", "Our DFT code, r²SCAN single point with band energies (7 atoms, 810 k-points, bands at 175 k-points, spin-polarised): 15 s on 16 vCPUs (AMD EPYC).", "Our DFT code, r²SCAN single point with density of states (7 atoms, 144 k-points, 1,152-point k-mesh for the density of states, spin-polarised): 26 s on 4 vCPUs (AMD EPYC).", "Our DFT code, r²SCAN+SOC single point with density of states (7 atoms, 144 k-points, 1,152-point k-mesh for the density of states): 21 s on 16 vCPUs (AMD EPYC).", "Together these used 4.7 vCPU-hours."]}}